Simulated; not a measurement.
{"formula": "MnSe2O5", "space_group": "Pbcn", "property": "magnetic ground state among collinear orders", "method": {"name": "r²SCAN+U (U = 1.7 eV on Mn)", "program": "dft", "known_error": "On oxides and halides with a U in our tests, it told rightly whether a magnet has a net moment or is an antiferromagnet in 158 of 184, missed measured ordered moments by 0.3 μB on average, and gave an order to 10 of 11 that really have none. Its competing phases and elements may have used one too. Put on one zero, their energies agreed within 0.13 meV per atom in nine of ten, but about one magnetic run in fifty ended in another state."}, "notes": ["The moments are spins alone, and a site's is that within a sphere whose radius is about 0.4 of its atom's shortest bond.", "In our tests on oxides of divalent Mn or Ni, the gap in r²SCAN with a U was mostly too narrow, by up to 1.8 eV."], "caution": "Some of these results are doubtful; see the notes after them.", "values": {"magnetic_order": "antiferromagnetic", "kind_of_order_is_decided_in_this_method": true, "net_moment_μB_per_formula_unit": 0.0, "site_moments_μB": {"Mn": [4.27, -4.27]}, "list_of_orders": [{"order": "the ground state's order (spins opposed in none of the Mn–Mn pairs at 3.39 Å, all at 6.19 Å, none at 6.31 Å and all at 6.34 Å)", "energy_meV_per_magnetic_atom": -2.9}, {"order": "spins opposed in half of the Mn–Mn pairs at 3.39 Å, half at 6.19 Å, all at 6.31 Å and all at 6.34 Å", "energy_meV_per_magnetic_atom": -2.4}, {"order": "spins opposed in none of the Mn–Mn pairs at 3.39 Å, half at 6.19 Å, none at 6.31 Å and half at 6.34 Å", "energy_meV_per_magnetic_atom": -2.2}, {"order": "spins opposed in half of the Mn–Mn pairs at 3.39 Å, half at 6.19 Å, all at 6.31 Å and half at 6.34 Å", "energy_meV_per_magnetic_atom": -1.5}, {"order": "spins opposed in all of the Mn–Mn pairs at 3.39 Å, none at 6.19 Å, none at 6.31 Å and all at 6.34 Å", "energy_meV_per_magnetic_atom": -1.2}, {"order": "parallel spins", "energy_meV_per_magnetic_atom": 0}]}, "structure": {"cell": {"a": 6.855, "b": 10.656, "c": 6.306}, "sites": [["Mn", "4c", 0, 0.0584, 0.25], ["Se", "8d", 0.1295, 0.3445, 0.0375], ["O", "4c", 0, 0.4288, 0.25], ["O", "8d", 0.1641, 0.0681, 0.546], ["O", "8d", 0.1952, 0.2128, 0.1604]], "relaxed_in": "r²SCAN+U (U = 1.7 eV on Mn)", "starting_structure": "a measured one from the Crystallography Open Database"}, "ground_state": {"method": "r²SCAN+U", "program": "dft", "energy_above_hull_meV_per_atom": 0}, "notes_on_the_results": {"notes": ["By their coarse meshes of k-points, the list's energies can be several meV off.", "Spins are parallel out to 3.39 Å, and opposed in all of the Mn–Mn pairs at 6.19 Å and in none at 6.31 Å. The spins form alternating (100) layers, 3.4 Å apart.", "This is the lowest state found from 11 collinear starts. The list's distances and energies, per Mn, are from rougher runs with fewer k-points, on the structure relaxed from parallel spins. With the full k-points, and relaxed only where that promised a gain, this state lies 2.9 meV per Mn below parallel spins. Relaxing this order promised next to no gain, so its structure is the one to which the parallel start relaxed. The list leaves out further states, from −1.1 up."]}}